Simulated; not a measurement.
{"formula": "VRuAs", "space_group": "F-43m", "property": "band gap under pressure", "method": {"name": "r²SCAN, from cells of slightly less and more volume with the shape and atoms relaxed, at 0 K", "program": "dft", "known_error": "In our tests of r²SCAN on nine mostly stiff crystals without moments, the gap's dE/d ln V was on average 1.0 eV from the measured one and its dE/dP 7 meV per GPa, though a soft crystal's error per GPa can be many times that."}, "caution": "Some of these results are doubtful; see the notes after them.", "structure": {"cell": {"a": 5.75}, "sites": [["V", "4a", 0, 0, 0], ["Ru", "4c", 0.25, 0.25, 0.25], ["As", "4b", 0.5, 0.5, 0.5]], "relaxed_in": "r²SCAN", "starting_structure": "a calculated one from the Open Quantum Materials Database"}, "values": {"gap_slope_with_pressure_meV_per_GPa": -5.0, "gap_slope_with_log_volume_eV": 0.99, "least_direct_gap_slope_with_log_volume_eV": -0.96, "hydrostatic_bulk_modulus_GPa": 198}, "ground_state": {"method": "r²SCAN", "program": "dft", "energy_above_hull_meV_per_atom": 0, "band_gap_eV": 0.44, "magnetic_order": "none"}, "notes_on_the_results": {"notes": ["With 2% less and more volume (steps of 0.02 in ln V), and the shape and atoms relaxed, the pressure changes by +4.13 and −3.77 GPa, which is a bulk modulus of 198 GPa.", "The r²SCAN gap changes by −21 meV when squeezed and by +19 meV when stretched, so dE/d ln V is 0.99 eV and dE/dP is −5.0 meV per GPa.", "The least direct gap changes by +19 meV when squeezed and by −20 meV when stretched, so its dE/d ln V is −0.96 eV and its dE/dP is 4.9 meV per GPa.", "A slope of under 1 eV in the volume is within the method's error, so even its sign is unsure.", "The remaining notes are on the crystal's structure and ground state.", "Learned potentials relaxed some other structures of this formula and put them higher, and DFT didn't calculate them, so one may still be lower.", "In r²SCAN, a gap as narrow as this crystal's is often half the real one, or less."]}, "run_times": {"this_property": ["r²SCAN relaxation in a fixed cell, 3 runs (3 atoms, 9×9×9 k-mesh, 1 step): 6 to 7 s each on 4 vCPUs (AMD EPYC), summing to 20 s.", "r²SCAN single point with band energies, 3 runs (3 atoms, bands at 35 k-points): from 5 s (8×8×8 k-mesh) to 5 s (432 k-points) on 4 vCPUs (AMD EPYC), summing to 15 s.", "Together these used 2.3 vCPU-minutes."]}}